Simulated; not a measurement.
{"formula": "VNi2", "space_group": "Cmcm", "property": "magnetic moments under pressure", "method": {"name": "r²SCAN, from cells of slightly less and more volume with the shape and atoms relaxed, at 0 K", "program": "dft", "known_error": "In our tests of r²SCAN on three strongly magnetic metals, the net moment's fall with pressure was within 12% of the measured one in two of them, but three times too small in YFe₂, and in 29 crystals whose d ln m/d ln V was 1 or more, another meta-GGA found no magnetic order in half, and typically differed by a factor of two in the rest."}, "notes": ["The remaining notes are on the crystal's structure and ground state.", "r²SCAN can give a metal moments that are too large, or that the real one lacks, and can choose the wrong order."], "caution": "The crystal's structure or ground state is in some doubt; see the notes after the results.", "values": {"log_moment_slope_with_log_volume": 2.23, "hydrostatic_bulk_modulus_GPa": 222}, "structure": {"cell": {"a": 3.482, "b": 10.925, "c": 3.545}, "sites": [["V", "4c", 0, 0.0914, 0.25], ["Ni", "4c", 0, 0.4203, 0.25], ["Ni", "4c", 0, 0.7497, 0.25]], "relaxed_in": "r²SCAN", "starting_structure": "a calculated one from the Alexandria database"}, "ground_state": {"method": "r²SCAN", "program": "dft", "energy_above_hull_meV_per_atom": 50, "magnetic_order": "ferromagnetic", "kind_of_order_is_decided_in_this_method": false}, "notes_on_the_results": {"notes": ["With 2% less and more volume (steps of 0.02 in ln V), and the shape and atoms relaxed, in the same magnetic order, the pressure changes by +4.65 and −4.25 GPa, which is a bulk modulus of 222 GPa. Each 1% of volume changes a by 0.30%, b by 0.34% and c by 0.36%.", "The integral of the spin density's size, which is 0.40 μB per atom, changes by −4.74% when squeezed and by +4.18% when stretched, so d ln m/d ln V is 2.23. The net moment changes by −0.049 and +0.043 μB per formula unit.", "The remaining notes are on the crystal's structure and ground state.", "The crystal lies 50 meV per atom above another structure of this formula, a measured one (COD 1523674) in space group Immm.", "The magnetic order is undecided, since the lowest states are too close to rank with confidence."]}, "run_times": {"this_property": ["r²SCAN relaxation in a fixed cell, 6 runs (6 atoms, 1,344 k-points, spin-polarised): from 21 s to 31 s (both of those: 3 steps) on 16 vCPUs (Intel Xeon), summing to 2.5 min."]}}